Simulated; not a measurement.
{"formula": "GaAs", "crystal": "GaAs", "space_group": "F-43m", "property": "how much a point defect lowers the lattice thermal conductivity", "of": {"defect": "Zr on Ga's site", "site": "4a (0, 0, 0)", "charge": 0, "unpaired_electrons": 1, "guest's_distance_from_that_site_in_r²SCAN_Å": 0.0, "masses_amu": {"Zr": 91.2, "Ga": 69.7}, "1e20_per_cm3_as_percent_of_the_atoms": 0.23}, "series": ["Defects on Ga's site in GaAs, at a charge of 0, as scatterers of heat", "Zr on Ga's site in GaAs, at each charge, as a scatterer of heat", "Zr on Ga's site in different crystals, at a charge of 0, as a scatterer of heat"], "method": {"programs": "VASP 6.6.1 for the forces, phono3py 4.13 for three-phonon scattering and the Boltzmann equation, FourPhonon 1.3 for four-phonon scattering, and our own scripts for the sum over the three lowest branches, isotope scattering (by Tamura's formula), relaxations, force constants and T-matrix", "steps": ["The defect's spin and starting structure were taken from a separate search of ours in VASP, among several structures. By that search's energies in r²SCAN, set against HSE06's band edges, this is its stable charge for Fermi levels from 1.06 to 1.36 eV above the valence-band top, in a gap of 1.36 eV.", "It was relaxed in r²SCAN in supercells of 64 and 216 sites, and from r²SCAN's structure in HSE06 and in PBEsol in 64, each at that method's own lattice constants, with its spin held. Since one k-point can distort a defect in the small supercell, r²SCAN relaxed it there with 4 symmetric ones, and the force that one alone then leaves was taken out of the other two methods' relaxations. Its distances and stretching constants are given for the large supercell in r²SCAN, and for the small one in the other two. ", "In each of those, force constants were calculated for the guest and its first neighbours, and for any far-moved or spin-bearing atoms and their neighbours, by moves of ±0.02 Å, with symmetry used for equivalent atoms. In r²SCAN's small supercell that was done for the nearest 17 atoms, out to about the second neighbours, and every method takes the outer ones' part from there. HSE06 and PBEsol take the change from the small supercell to the large one from r²SCAN. Further out, to about 11 Å, the change in the force constants comes from the defect's strain and the pure crystal's third-order constants.", "Each phonon's rate of scattering is the T-matrix's, which holds to all orders for one defect in an endless crystal (after Mingo and others, 2010). It's averaged over the defect's orientations, multiplied by the concentration, and added to the phonon's other rates. A rate that is given for a frequency is a weighted mean over the phonons within about 12% of it, each scaled to it as the fourth power (or within about 20% and as the square, for the pure crystal's). So near a sharp resonance it can be far from the rate at that very frequency. Mass and bonds interfere, so their separate parts don't add up to the whole. A resonance here is a frequency at which one scattering channel's phase shift rises through an odd multiple of π/2, where that channel scatters as strongly as it can. It may be sharp or very broad, and is counted only if the shift goes on by at least 0.1π before it falls back. The shifts are found with the crystal's spectrum smoothed over about 0.2% of its highest frequency, so a resonance that needs a sharper feature of that spectrum, such as a flat band's edge, isn't counted. In 200 tests on coarser grids of frequencies and wavevectors, 96% gave the same result within 3%. In the others the lowest resonance moved by up to 60%, or was found on only one grid.", "The pure crystal was relaxed in each method, at 0 K and with no thermal expansion. HSE06's was relaxed in r²SCAN with the hybrid's change in the forces and stress added, as found in a supercell of 64 atoms.", "Its harmonic force constants come from moving each atom by ±0.02 Å, in r²SCAN in a supercell of 216 atoms. HSE06's and PBEsol's are those, plus the method's own difference from r²SCAN in 64 atoms. Each supercell has one k-point, away from Γ, and a cutoff of 420 eV. The host's Ga has its d shell in the PAW core. The dipoles' long-range part has VASP's Born charges in PBEsol, and the electronic permittivity in r²SCAN from our DFT code. It's multiplied by 1.01 in HSE06 and 0.88 in PBEsol, as fitted to their distant force constants.", "Its third- and fourth-order constants were fitted to the forces in small, randomly shaken supercells, in r²SCAN and in PBEsol. HSE06 has no fit of its own. It takes r²SCAN's, with the third order multiplied by 1.03, the ratio of the two methods' cubic forces in one shaken supercell.", "The conductivity is the lattice's alone, with three-phonon, four-phonon and natural isotope scattering, and is a mean over directions unless one is named. Relaxation times were summed over a mesh of 29,791 wavevectors, except in the three lowest branches, which our own script summed over 6,000 distinct ones that crowd towards Γ. There the three- and four-phonon rates are interpolated, with the three-phonon ones near Γ calculated on meshes two and four times as fine. For longer waves than were calculated, both are taken to fall as the square of the frequency. What the full solution of the Boltzmann equation adds to the relaxation times' result was taken from a mesh of 9,261 wavevectors, and the tunnelling between branches was added."], "known_error": "This method missed our pass mark against measurements at 300 K. For 11 impurities that give few free carriers, r²SCAN's added thermal resistivity is typically off by a factor of 1.6, either way, where the mark was 1.5. The worst three are off by 2.5 to 3, and the conductivity itself typically by 22%. Of 21 pairs of their samples that differ clearly, 15 are in the right order. A twelfth impurity gave no result. The change in the force constants is cut off beyond the nearest atoms, in every method alike. Against r²SCAN's own forces for a frozen sound wave, on ten dopants, that put the bonds' part of the scattering off by about 10% in the middle of the acoustic band, and by a typical factor of 1.5 (2.7 at worst) at the lowest frequencies tested, either way. Against published calculations of 12 defects, r²SCAN's added resistivity is within 40% for nine. For three shallow dopants it's about two to four times smaller than theirs, which we haven't explained."}, "results": {"r²SCAN": {"mean_conductivity_at_300_K_W_per_m_K": {"pure": 43.2, "1e17 per cm³": 42.6, "1e18 per cm³": 40.1, "1e19 per cm³": 31.5, "1e20 per cm³": 16.4, "1e21 per cm³": 5.56}, "defects_per_cm3_that_lower_it_by": {"a tenth": 1.7e+18, "half": 4.7e+19}, "with_1e20_defects_per_cm3": {"fall_at_300_K_percent": 62, "added_thermal_resistivity_at_300_K_m_K_per_kW": 38, "conductivity_at_300_K_with_part_of_the_scattering_W_per_m_K": {"the change of mass alone": 41.2, "the change of the bonds alone": 16.7}, "other_conductivities_W_per_m_K": {"at 200 K": {"pure": 70.5, "with_defects": 21.2}, "at 400 K": {"pure": 30.7, "with_defects": 13.5}, "at 600 K": {"pure": 19.0, "with_defects": 9.83}, "with boundaries that limit free paths to 20 nm, at 300 K": {"pure": 7.19, "with_defects": 5.44}, "with boundaries that limit free paths to 100 nm, at 300 K": {"pure": 16.6, "with_defects": 9.69}, "with boundaries that limit free paths to 1000 nm, at 300 K": {"pure": 31.2, "with_defects": 13.3}}, "below_which_half_of_the_heat_is_carried_by_relaxation_times_at_300_K": {"frequency_THz": {"pure": 1.8}, "free_path_nm": {"pure": 190}}, "mean_scattering_rates_of_phonons_at_300_K_per_ns": {"0.5 THz": {"by_their_mass_alone": 0.0011, "in_the_pure_crystal": 2.2}, "1 THz": {"by_their_mass_alone": 0.022}, "1.5 THz": {"by_their_mass_alone": 0.2, "in_the_pure_crystal": 9.0}, "2 THz": {"by_their_mass_alone": 2.0, "in_the_pure_crystal": 30}, "3 THz": {"by_their_mass_alone": 3.0, "in_the_pure_crystal": 49}, "4 THz": {"by_their_mass_alone": 0.55, "in_the_pure_crystal": 85}}}, "lowest_resonance": {"frequency_THz": 0.61}, "the_guest's_neighbours": [{"to": "4 As", "distance_Å": 2.61, "stretching_constant_eV_per_Å2": 8.0}], "Ga's_neighbours_in_the_pure_crystal": [{"to": "4 As", "distance_Å": 2.46, "stretching_constant_eV_per_Å2": 5.9}], "principal_stiffnesses_against_moving_that_atom_alone_eV_per_Å2": {"Zr": [12.1, 12.1, 12.8], "Ga in the pure crystal": [9.6, 9.6, 9.6]}}, "HSE06": {"mean_conductivity_at_300_K_W_per_m_K": {"pure": 46.9, "1e17 per cm³": 46.6, "1e18 per cm³": 44.6, "1e19 per cm³": 36.3, "1e20 per cm³": 21.4, "1e21 per cm³": 8.89}, "defects_per_cm3_that_lower_it_by": {"a tenth": 2.6e+18, "half": 7.4e+19}, "with_1e20_defects_per_cm3": {"fall_at_300_K_percent": 54, "added_thermal_resistivity_at_300_K_m_K_per_kW": 25, "conductivity_at_300_K_with_part_of_the_scattering_W_per_m_K": {"the change of mass alone": 44.7, "the change of the bonds alone": 21.7}, "other_conductivities_W_per_m_K": {"at 200 K": {"pure": 76.5, "with_defects": 29.1}, "at 400 K": {"pure": 33.4, "with_defects": 17.1}, "at 600 K": {"pure": 20.8, "with_defects": 12.2}, "with boundaries that limit free paths to 20 nm, at 300 K": {"pure": 7.42, "with_defects": 5.73}, "with boundaries that limit free paths to 100 nm, at 300 K": {"pure": 17.3, "with_defects": 10.5}, "with boundaries that limit free paths to 1000 nm, at 300 K": {"pure": 33.3, "with_defects": 15.4}}, "below_which_half_of_the_heat_is_carried_by_relaxation_times_at_300_K": {"frequency_THz": {"pure": 1.8}, "free_path_nm": {"pure": 220}}, "mean_scattering_rates_of_phonons_at_300_K_per_ns": {"0.5 THz": {"by_their_mass_alone": 0.001, "in_the_pure_crystal": 1.9}, "1 THz": {"by_their_mass_alone": 0.021, "in_the_pure_crystal": 4.4}, "1.5 THz": {"by_their_mass_alone": 0.18, "in_the_pure_crystal": 7.9}, "2 THz": {"by_their_mass_alone": 1.8, "in_the_pure_crystal": 27}, "3 THz": {"by_their_mass_alone": 3.1, "in_the_pure_crystal": 50}, "4 THz": {"by_their_mass_alone": 0.51, "in_the_pure_crystal": 70}}}, "lowest_resonance": {"frequency_THz": 1.7}, "the_guest's_neighbours": [{"to": "4 As", "distance_Å": 2.6, "stretching_constant_eV_per_Å2": 8.2}], "Ga's_neighbours_in_the_pure_crystal": [{"to": "4 As", "distance_Å": 2.45, "stretching_constant_eV_per_Å2": 6.1}], "principal_stiffnesses_against_moving_that_atom_alone_eV_per_Å2": {"Zr": [12.1, 12.1, 12.9], "Ga in the pure crystal": [10.0, 10.0, 10.0]}}, "PBEsol": {"no_result": "Relaxed in PBEsol, in the small supercell, its highest filled level lies only 0.06 eV below the lowest empty one of that spin. Its vibrations would then mix those levels, which force constants don't describe."}}, "structure": {"host": {"cell_in_Å": {"r²SCAN": {"a": 5.672}, "HSE06": {"a": 5.667}, "PBEsol": {"a": 5.683}}, "sites_in_r²SCAN": [["Ga", "4a", 0.0, 0.0, 0.0], ["As", "4c", 0.25, 0.25, 0.25]], "starting_structure": "a measured one from the Crystallography Open Database"}, "the_guest's_place_in_r²SCAN_as_fractions_of_the_cell": [0.0, 0.0, 0.0], "nearby_atoms_in_r²SCAN_in_Å_from_the_guest_with_x_along_a_and_y_in_the_plane_of_a_and_b": [["Zr", 0.0, 0.0, 0.0], ["As", 1.52, 1.5, 1.5], ["As", -1.52, -1.5, 1.5], ["As", -1.52, 1.5, -1.5], ["As", 1.52, -1.5, -1.5], ["Ga", 0.0, 2.86, -2.86], ["Ga", 0.0, -2.86, 2.86], ["Ga", 0.0, -2.86, -2.86], ["Ga", 0.0, 2.86, 2.86], ["Ga", 2.88, 2.87, 0.01], ["Ga", -2.88, -2.87, 0.01], ["Ga", -2.88, 0.01, -2.87], ["Ga", 2.88, 0.01, 2.87], ["Ga", 2.88, -2.87, -0.01], ["Ga", 2.88, -0.01, -2.87], ["Ga", -2.88, 2.87, -0.01], ["Ga", -2.88, -0.01, 2.87]]}, "notes": {"on all the methods": ["These values are for this defect alone, spread at random, with no clusters or precipitates. The higher concentrations may be far more than the crystal can dissolve.", "Scattering by the defect's spin, or by its hopping between equivalent distortions, is left out.", "Spin–orbit coupling is left out.", "In r²SCAN, the added resistivity at 1e20 per cm³ changes by 0.15% without the finest mesh of wavevectors, by relaxation times, and by 4.3% if the second neighbours' own force constants come from the strain alone.", "In the small supercell, one k-point leaves a force of up to 0.18 eV/Å in r²SCAN on the structure that was relaxed with several. So the defect feels its periodic images strongly there, and the other methods' differences from r²SCAN are less sure.", "The pure crystal's own force constants and scattering rates were calculated once beforehand, in 113 core-hours, which the runs below leave out."], "on r²SCAN": ["Left free, it lost some of the symmetry of r²SCAN's structure in the small supercell, but gained under 1 meV by that. The single k-point lacks that symmetry too and is the likely cause, so it was relaxed again with the symmetry held, and that is the structure used."], "on HSE06": ["Left free, it lost some of the symmetry of r²SCAN's structure in the small supercell, but gained under 1 meV by that. The single k-point lacks that symmetry too and is the likely cause, so it was relaxed again with the symmetry held, and that is the structure used."]}, "run_times": ["r²SCAN relaxation in VASP, 3 runs (64 to 216 atoms): 1,043 to 6,145 s each on 32 vCPUs (Intel Xeon).", "r²SCAN relaxation in VASP (64 atoms): 269 s on 16 vCPUs (Intel Xeon).", "r²SCAN force constants in VASP, 4 runs (64 atoms): 6,561 to 10,616 s each on 16 vCPUs (AMD EPYC).", "the change in the force constants, and the supercell's stability, 5 runs: 1 to 3 s each on 4 vCPUs (AMD EPYC, Intel Xeon).", "r²SCAN force constants in VASP, 2 runs (216 atoms): 10,428 to 14,153 s each on 32 vCPUs (Intel Xeon).", "the T-matrix, and the Boltzmann equation in phono3py, 2 runs: 290 to 427 s each on 16 vCPUs (AMD EPYC, Intel Xeon).", "the scattering's phase shifts, for any resonances, 2 runs: 88 to 107 s each on 16 vCPUs (AMD EPYC, Intel Xeon).", "HSE06 relaxation in VASP, 2 runs (64 atoms): 820 to 1,685 s each on 16 vCPUs (AMD EPYC).", "HSE06 single point, with the orbitals' phases, in VASP (64 atoms): 533 s on 16 vCPUs (AMD EPYC).", "HSE06 force constants in VASP, 5 runs (64 atoms): 2,878 to 5,548 s each on 16 vCPUs (AMD EPYC, Intel Xeon).", "PBEsol relaxation in VASP, 2 runs (64 atoms): 135 to 786 s each on 16 vCPUs (AMD EPYC, Intel Xeon)."]}